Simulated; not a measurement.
{"formula": "Hf2Ta2Rh", "space_group": "I4/mmm", "property": "Bader charges", "method": {"name": "r²SCAN, with Bader's analysis of the density", "program": "our DFT code", "known_error": "In our tests on over 100 crystals, our DFT code's and VASP's mean charges of an element differed by 0.01 e in the median, and by about 0.3 e at most, in perchlorates, where our DFT code's match a calculation with all the electrons."}, "notes": ["A Bader charge is not an oxidation state: in a salt it's usually smaller, and in an alloy it also counts how the atoms share the space.", "Our own script averages the atoms' charges, and gives any maximum of the density on a bond between two like atoms of a non-metal or metalloid to those atoms.", "Electrons between the atoms, as in an electride, count as an atom's unless the density has a maximum there.", "The values leave out spin–orbit coupling."], "structure": {"cell": {"a": 3.313, "c": 16.685}, "sites": [["Hf", "4e", 0, 0, 0.4035], ["Ta", "4e", 0, 0, 0.2043], ["Rh", "2a", 0, 0, 0]], "relaxed_in": "r²SCAN", "starting_structure": "a calculated one from the Alexandria database"}, "values": {"mean_charges_e": {"Hf": 1.19, "Ta": -0.36, "Rh": -1.65}, "mean_basin_volumes_Å3": {"Hf": 14.9, "Ta": 19.7, "Rh": 22.2}}, "ground_state": {"method": "r²SCAN", "program": "our DFT code", "energy_above_hull_meV_per_atom": 18, "magnetic_order": "none"}, "run_times": {"this_property": ["Our DFT code, r²SCAN single point with Bader charges (5 atoms, 1,125 k-points): 25 s on 4 vCPUs (AMD EPYC)."]}}